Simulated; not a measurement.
{"formula": "Ba2Au6GaGe", "space_group": "Immm", "property": "Bader charges", "method": {"name": "r²SCAN, with Bader's analysis of the density", "program": "our DFT code", "known_error": "In our tests on over 100 crystals, our DFT code's and VASP's mean charges of an element differed by 0.01 e in the median, and by about 0.3 e at most, in perchlorates, where our DFT code's match a calculation with all the electrons."}, "notes": ["Sites are numbered by element in the order of the structure's list, and are given only where an element's atoms differ by 0.05 e or more.", "A Bader charge is not an oxidation state: in a salt it's usually smaller, and in an alloy it also counts how the atoms share the space.", "Our own script averages the atoms' charges, and gives any maximum of the density on a bond between two like atoms of a non-metal or metalloid to those atoms.", "Electrons between the atoms, as in an electride, count as an atom's unless the density has a maximum there.", "The values leave out spin–orbit coupling."], "values": {"mean_charges_e": {"Ba": 1.43, "Au": -0.66, "Ga": 0.63, "Ge": 0.45}, "charges_of_unlike_sites_e": {"Au1": -0.71, "Au2": -0.63}, "mean_basin_volumes_Å3": {"Ba": 27.5, "Au": 28.1, "Ga": 12.9, "Ge": 14.9}}, "structure": {"cell": {"a": 7.004, "b": 7.019, "c": 10.23}, "sites": [["Ba", "4i", 0, 0, 0.2121], ["Au", "4j", 0.5, 0, 0.2494], ["Au", "8n", 0.2977, 0.2962, 0], ["Ga", "2b", 0, 0.5, 0.5], ["Ge", "2d", 0.5, 0, 0.5]], "relaxed_in": "r²SCAN", "starting_structure": "a calculated one from the Alexandria database"}, "ground_state": {"method": "r²SCAN", "program": "our DFT code", "energy_above_hull_meV_per_atom": 85, "magnetic_order": "none"}, "run_times": {"this_property": ["Our DFT code, r²SCAN single point with Bader charges (10 atoms, 7×7×7 k-mesh): 50 s on 4 vCPUs (Intel Xeon)."]}}